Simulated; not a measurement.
{"formula": "Ti3Mo3B4", "space_group": "Amm2", "property": "orbital make-up of the electronic states", "method": {"name": "r²SCAN, with Löwdin's projections of the states", "program": "our DFT code", "known_error": "In our tests on 61 crystals, our DFT code and VASP agreed within 0.05 eV on a centre and 1 point on a share nine times in ten, but another choice of orbitals often changes a share by 10 to 60% of itself, and typically moves a centre by 0.1 eV, or by 0.3 for an early metal's d and 0.7 for a metal's p."}, "notes": ["Our DFT code projects the states on free atoms' orbitals, made orthogonal by Löwdin's method, and our own script averages over energy, so counts and shares are approximate.", "A shell's centre is the mean energy of the middle 80% of its filled states, over all its element's atoms, and its marks are the means around their 10% and 90% points. Its count includes its share of the bonds, so a formally empty shell has one too.", "Energies are from the Fermi level, and states are counted down to −17 eV. A shell may have gaps between its marks, so its centre is a mean and needn't be a level. Weight in a distant band can pull a mark far out, and the centre too.", "Densities of states are of both spins, and are converged to about 5%, except beside narrow peaks and in dips. Those at the Fermi level are averaged over about 0.1 eV, so beside a steep edge they take in its tail.", "The rest of the states lies in shells that aren't named, such as most elements' outer s, or in no orbital, as between the atoms. Most metals' empty p shells aren't projected on, so their neighbours' counts and shares take in part of that weight."], "values": {"filled_shells": {"Ti 3d": {"electrons_per_atom": 2.8, "centre_eV": -1.93, "lower_mark_eV": -5.0, "upper_mark_eV": -0.4}, "Mo 4d": {"electrons_per_atom": 5.2, "centre_eV": -2.85, "lower_mark_eV": -6.2, "upper_mark_eV": -0.9}, "B 2p": {"electrons_per_atom": 2.5, "centre_eV": -3.71, "lower_mark_eV": -7.0, "upper_mark_eV": -1.6}}, "states_at_the_fermi_level_per_eV_per_atom": 0.35, "mean_states_per_eV_per_atom_in_ranges_from_the_fermi_level": {"−1.5 to 0 eV": 0.55, "−0.3 to 0 eV": 0.39, "0 to 0.3 eV": 0.34, "0 to 1.5 eV": 0.37}, "shares_at_the_fermi_level_percent": {"Ti 3d": 45, "Mo 4d": 35, "B 2p": 11, "the rest": 9}, "states_at_the_fermi_level_per_eV_per_atom_of_its_element": {"Ti 3d": 0.52, "Mo 4d": 0.4, "B 2p": 0.092}}, "structure": {"cell": {"a": 3.154, "b": 8.426, "c": 8.498}, "sites": [["Ti", "2a", 0, 0, 0], ["Ti", "4e", 0.5, 0.2498, 0.076], ["Mo", "2a", 0, 0, 0.6462], ["Mo", "4d", 0, 0.1767, 0.3261], ["B", "2b", 0.5, 0, 0.2169], ["B", "2b", 0.5, 0, 0.4339], ["B", "4e", 0.5, 0.1083, 0.8248]], "relaxed_in": "r²SCAN", "starting_structure": "a calculated one from the Materials Project"}, "ground_state": {"method": "r²SCAN", "program": "our DFT code", "energy_above_hull_meV_per_atom": 17, "magnetic_order": "none"}, "notes_on_the_results": {"notes": ["Within 1.5 eV of the Fermi level the density of states, per eV and atom and averaged over about 0.1 eV, is highest (0.83) at −0.95 eV. Within 1.5 eV of the Fermi level it is lowest (0.22) at +0.65 eV."]}, "run_times": {"this_property": ["Our DFT code, r²SCAN single point with density of states (10 atoms, 396 k-points, 2,541-point k-mesh for the density of states): 28 s on 16 vCPUs (AMD EPYC)."]}}